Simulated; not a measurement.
{"formula": "Sr2Pd3AuSi4", "space_group": "P-4m2", "property": "electric field gradients and quadrupole couplings", "method": {"name": "r²SCAN", "program": "our DFT code", "known_error": "In our tests on 74 crystals, 83 quadrupole couplings of various elements lay typically 10% from the measured ones, and within 25% four times in five, though small ones can be far off."}, "notes": ["The gradients are for atoms at rest. Vzz is the tensor's principal value of largest size. A coupling is the size of eQVzz/h, for the isotope's tabulated quadrupole moment Q (Stone, IAEA, INDC(NDS)-0833, 2021). A site's number counts its element's sites in the structure's order. The gradients are calculated with harder PAW data than usual, which can change the gradients at elements other than Au by about a tenth.", "Spin–orbit coupling is left out, which can move the gradients at and beside Au. In our tests it moved some heavy elements' by next to nothing, and Bi's in Bi₂Se₃ by over half."], "caution": "Some of these results are doubtful; see the notes after them.", "structure": {"cell": {"a": 4.344, "c": 9.957}, "sites": [["Sr", "2g", 0, 0.5, 0.2487], ["Pd", "1a", 0, 0, 0], ["Pd", "1b", 0.5, 0.5, 0], ["Pd", "1c", 0.5, 0.5, 0.5], ["Au", "1d", 0, 0, 0.5], ["Si", "2g", 0, 0.5, 0.6315], ["Si", "2g", 0, 0.5, 0.8788]], "relaxed_in": "r²SCAN", "starting_structure": "a guess, made by putting other elements into another crystal's structure, and relaxing or resizing it with learned potentials"}, "values": {"sites": {"Sr": {"Vzz_1e21_V_per_m2": -0.91, "asymmetry": 0.4, "isotope": "87Sr", "quadrupole_coupling_size_MHz": 6.71, "highest_NQR_line_MHz": 1.1}, "Pd1": {"Vzz_1e21_V_per_m2": 2.78, "asymmetry": 0.0, "isotope": "105Pd", "quadrupole_coupling_size_MHz": 44.3, "highest_NQR_line_MHz": 13.3}, "Pd2": {"Vzz_1e21_V_per_m2": 3.4, "asymmetry": 0.0, "isotope": "105Pd", "quadrupole_coupling_size_MHz": 54.3, "highest_NQR_line_MHz": 16.3}, "Pd3": {"Vzz_1e21_V_per_m2": 1.89, "asymmetry": 0.0, "isotope": "105Pd", "quadrupole_coupling_size_MHz": 30.2, "highest_NQR_line_MHz": 9.05}, "Si1": {"Vzz_1e21_V_per_m2": 1.4, "asymmetry": 0.41}, "Si2": {"Vzz_1e21_V_per_m2": 1.34, "asymmetry": 0.16}}}, "ground_state": {"method": "r²SCAN", "program": "our DFT code", "energy_above_hull_meV_per_atom": 14, "magnetic_order": "none"}, "notes_on_the_results": {"notes": ["At Au, a coarser mesh of k-points changes the gradient by 20%.", "By Löwdin's projections, Au's d orbitals hold 9.55 electrons, and dxy + dx²−y² − (dxz + dyz)/2 − dz² is 0.00, with z along the axis of Vzz. These counts move charge from anions to cations, so they compare only between sites with like neighbours, and to about 0.03 electron. A positive imbalance makes Vzz more positive, but uneven p orbitals, which aren't counted, often outweigh it.", "The gradient at Pd1, Pd2 and Pd3 is what is left of large parts that cancel. In our repeats of gradients over 0.3 × 10²¹ V/m² that passed our other checks, our DFT code's and VASP's sizes differed by over a quarter at 3 of 36 sites of Pd and 12 of 55 of Pt.", "At Sr, Pd1, Pd2, Pd3, Si1 and Si2, a coarser mesh of k-points may change the gradient by up to a quarter, or by 0.04 × 10²¹ V/m² where it is small."]}, "run_times": {"this_property": ["Our DFT code, r²SCAN single point with electric field gradients (10 atoms, 2,250 k-points, 800 eV cutoff): 59 s on 16 vCPUs (AMD EPYC).", "Our DFT code, r²SCAN single point with electric field gradients (10 atoms, 968 k-points, 800 eV cutoff): 2.0 min on 4 vCPUs (AMD EPYC).", "Our DFT code, r²SCAN single point (10 atoms, 486 k-points): 42 s on 4 vCPUs (AMD EPYC).", "Together these used 27 vCPU-minutes."]}}